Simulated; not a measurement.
{"formula": "RbIrCdIn2", "space_group": "P4/mmm", "property": "relaxed structure and formation energy", "method": {"name": "r²SCAN", "program": "dft", "known_error": "On alloys and other crystals with few anions or none in our tests, it missed measured formation enthalpies by 0.05 eV per atom and volumes by 1.5% on average. Its competing phases and elements may have used any of our builds. Put on one zero, their energies agreed within 0.13 meV per atom in nine of ten, but about one magnetic run in fifty ended in another state."}, "notes": ["A learned potential took the relaxation's first steps, and DFT finished it. No distortion of lower symmetry was looked for, except any that an order of spins or orbitals brings, so the crystal may be unstable against one.", "The values with spin–orbit coupling rest on a further run, with no atom moved. All the others leave it out.", "The hull is built from a list of measured and predicted phases of these elements, in the same method. Most of those were relaxed by a learned potential and then loosely by DFT, which in a few left the potential's cell as it was.", "In our tests the cohesive energies of 22 transition metals missed by 0.4 eV per atom on average, and a compound carries its elements' errors in proportion.", "The states at the Fermi level are averaged over about 0.1 eV.", "The formation energy is relative to bcc Rb, fcc Ir, hcp Cd and tetragonal In.", "Our list of phases has no other structure of this formula, so none was compared."], "values": {"formation_energy_eV_per_atom": -0.276, "energy_above_hull_meV_per_atom": 0, "cohesive_energy_eV_per_atom": 3.02, "band_gap_eV": 0.0, "states_at_fermi_level_per_eV_per_atom": 0.19, "unenhanced_sommerfeld_coefficient_mJ_per_K2_per_mol_of_atoms": 0.46, "density_g_per_cm3": 7.16, "volume_Å3_per_atom": 28.74, "magnetic_order": "none", "formation_energy_with_spin_orbit_eV_per_atom": -0.278, "band_gap_with_spin_orbit_eV": 0.0, "states_at_fermi_level_with_spin_orbit_per_eV_per_atom": 0.17, "dimensions_of_bonding": 3, "is_polar": false, "nearest_neighbours_Å": {"Ir–In": 2.59, "Ir–Cd": 2.68, "Rb–Cd": 3.66}, "neighbours": {"Rb": "4 Cd at 3.66 Å and 8 In at 3.73 Å [cuboctahedron]", "Ir": "4 In at 2.59 Å and 2 Cd at 2.68 Å", "Cd": "2 Ir at 2.68 Å (180° apart) and 4 Rb at 3.66 Å", "In": "2 Ir at 2.59 Å (180° apart), 4 In at 3.66 Å, 4 Rb at 3.73 Å and 4 Cd at 3.73 Å"}, "lowest_mixture_of_other_formulas": [{"formula": "RbIrCd2In", "space_group": "P4/mmm", "share_of_atoms": 0.5, "formation_energy_eV_per_atom": -0.18, "structure_is_from": "Alexandria"}, {"formula": "Rb2In3", "space_group": "I4/mmm", "share_of_atoms": 0.25, "formation_energy_eV_per_atom": -0.273, "structure_is_from": "the Materials Project"}, {"formula": "IrIn2", "space_group": "Fm-3m", "share_of_atoms": 0.225, "formation_energy_eV_per_atom": -0.282, "structure_is_from": "Alexandria"}, {"formula": "Ir", "share_of_atoms": 0.025}], "energy_above_that_mixture_meV_per_atom": -54}, "structure": {"cell": {"a": 5.176, "c": 5.364}, "sites": [["Rb", "1a", 0, 0, 0], ["Ir", "1d", 0.5, 0.5, 0.5], ["Cd", "1c", 0.5, 0.5, 0], ["In", "2e", 0, 0.5, 0.5]], "relaxed_in": "r²SCAN", "before_relaxation": {"source": "a calculated one from the Open Quantum Materials Database", "space_group": "P4/mmm", "cell": {"a": 5.221, "c": 5.415}, "sites": [["Rb", "1a", 0, 0, 0], ["Ir", "1d", 0.5, 0.5, 0.5], ["Cd", "1c", 0.5, 0.5, 0], ["In", "2e", 0, 0.5, 0.5]]}}, "notes_on_the_results": {"notes": ["The relaxed crystal is itself among the listed phases, one from Alexandria.", "No lower state came from starting with parallel spins.", "It has no gap, as the valence and conduction bands overlap, by at least 0.32 eV.", "With spin–orbit coupling it has no gap, as the valence and conduction bands overlap by at least 0.24 eV. Without it there is none, as they overlap by at least 0.32 eV. The two overlaps come from different k-points, so a change in them needn't all be the coupling's."]}, "run_times": {"relaxation_and_ground_state": ["The learned potential PET-MAD, first guess at the structure, which DFT may not use (5 atoms): 12 s on 4 vCPUs (AMD EPYC).", "r²SCAN single point, 5 runs (5 atoms): from 9 s (250 k-points, light settings) to 16 s (588 k-points) on 4 vCPUs (Intel Xeon), summing to 65 s.", "r²SCAN relaxation, 2 runs (5 atoms, 4 steps): 18 s (250 k-points) and 21 s (588 k-points) on 4 vCPUs (Intel Xeon).", "r²SCAN single point with band energies, 3 runs (5 atoms, 320 k-points): from 13 s (bands at 43 k-points) to 21 s (bands at 165 k-points) on 4 vCPUs (Intel Xeon), summing to 47 s.", "r²SCAN single point with band energies (5 atoms, 320 k-points, bands at 464 k-points): 12 s on 16 vCPUs (Intel Xeon).", "r²SCAN single point with density of states (5 atoms, 128 k-points, 1,024-point k-mesh for the density of states): 15 s on 4 vCPUs (Intel Xeon).", "r²SCAN+SOC single point with density of states (5 atoms, 128 k-points, 1,024-point k-mesh for the density of states): 10 s on 16 vCPUs (Intel Xeon).", "r²SCAN+SOC single point with band energies (5 atoms, 128 k-points, bands at 14 k-points): 32 s on 4 vCPUs (Intel Xeon).", "Together these used 20 vCPU-minutes."]}}